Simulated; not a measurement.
{"formula": "BaAg2SeS", "space_group": "I4cm", "property": "lattice thermal conductivity", "of": {"temperature_K": 300}, "method": {"name": "harmonic phonons by finite displacements in r²SCAN+rVV10", "program": "Our DFT code for the forces and phonopy 4.13 for the interpolation, with our own scripts for the force constants and sums", "known_error": "In our tests of r²SCAN, 11 of 136 crystals with a measured structure had an imaginary mode, and in 7 crystals whose lowest mode was at 20i to 73i cm⁻¹, VASP's lay within 9 cm⁻¹ of it."}, "notes": ["The remaining notes are on the crystal's structure and ground state.", "r²SCAN+rVV10 puts Cu's and Ag's filled d levels too high, so such a compound's gap is typically 0.6 to 1.1 eV too narrow, and can close."], "values": {"conductivity_W_per_m_K": null}, "structure": {"cell": {"a": 6.479, "c": 12.807}, "sites": [["Ag", "8c", 0.1612, 0.6612, 0], ["Ba", "4a", 0, 0, 0.2119], ["Se", "4b", 0.5, 0, 0.1787], ["S", "4a", 0, 0, 0.449]], "relaxed_in": "r²SCAN+rVV10", "starting_structure": "a calculated one from the Alexandria database"}, "ground_state": {"method": "r²SCAN+rVV10", "program": "our DFT code", "energy_above_hull_meV_per_atom": 79, "magnetic_order": "none"}, "notes_on_the_results": {"notes": ["No conductivity was calculated, since the Boltzmann equation needs every phonon to be real.", "There are imaginary modes at 3 of the 4 wavevectors that were calculated. The lowest calculated mode is 42i cm⁻¹ at Γ. It has 85% of its kinetic energy on Ag and 11% on S, and moves the atoms mostly perpendicular to c. So the crystal would distort at 0 K, unless zero-point motion prevents it. Heat can make such a structure stable, which harmonic phonons can't show."]}, "run_times": {"this_property": ["Our DFT code, r²SCAN+rVV10 single point (10 atoms, 128 k-points): 28 s on 4 vCPUs (AMD EPYC).", "Our DFT code, r²SCAN+rVV10 single point, 40 runs: from 12 s (10 atoms, 128 k-points) to 55 s (20 atoms, 64 k-points) on 16 vCPUs, summing to 18 min.", "Our DFT code, r²SCAN DFPT permittivity and Born charges with their ground state (10 atoms, 5×5×5 k-mesh, further k-points of its own for the field's response): 32 s on 16 vCPUs (AMD EPYC).", "phonopy, phonon spectrum and thermal properties from given force constants (10 atoms): 2 s on 4 vCPUs (Intel Xeon).", "phonopy, phonon density of states from given force constants (10 atoms): 1 s on 4 vCPUs (Intel Xeon).", "Together these used 5.1 vCPU-hours."]}}